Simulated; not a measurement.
{"fragment": "CCHCHCHCCHO", "formula": "C6H4O", "face": "Ir(211)", "about": "Part of a network of reactions for the thermal atomic layer deposition of Ir on itself. The slab was cut from the crystal at rev-vdW-DF2's lattice (a = 3.859 Å), and is 8.5 Å thick, with its lowest 50% of atoms held. It has (111) terraces three atoms wide, between (100) steps. In rev-vdW-DF2's tests of this slab with Cl, CO and an adatom, a finer k-mesh than the energies' moved an energy of adsorption by up to 0.008 eV (0.4%), a wider cell (where the site was the same) by 0.009 eV (0.5%), and more held layers by 0.02 eV (1.2%), where the percentages are of those energies' mean size.", "method": "Plane-wave PAW DFT. rev-vdW-DF2 made the structures and vibrations, from starts that learned potentials proposed, and r²SCAN+rVV10, optB88-vdW and RPBE are single points on those structures. optB88-vdW is close kin to rev-vdW-DF2, so their agreement shows little, and RPBE has no dispersion, so it binds large fragments too weakly. A star marks what is adsorbed. Each fragment is alone in its cell on a clean face, where a film that grows is crowded and rough. Energies are electronic, with no zero-point energy unless they say so. The slab is Ir72, with its lowest 36 atoms held, in a cell of 1.09 nm² by 25 Å, with a dipole correction. Its k-mesh is 2×2 shifted for structures and 3×3 shifted for energies, which are extrapolated from a Gaussian smearing of 0.2 eV. Each energy had a search for lower electronic states. rev-vdW-DF2's also tested for a magnet, and the other methods have spin only where it found one. Free molecules and solids were relaxed in rev-vdW-DF2 too, in cells and meshes of their own, and each method has one cutoff for them and the slab. Atoms count as bonded within 1.22 times the sum of their covalent radii plus 0.1 Å, and hollows of different stacking aren't told apart. Wavenumbers are with the slab held still, so by the reduced mass the stretch of a bond to one of its atoms is too low, by up to about half where that atom is much the lighter.", "search": "The learned potential PET-MAD relaxed 112 starts, which were made by docking it at random sites. It then tried 96 changes to the lowest. Another learned potential relaxed 144 more starts. DFT relaxed 5 of the proposed structures.", "known_errors": ["Against 9 binding energies of H, O and small molecules on Ru, Rh and Ir, derived from measurements, the mean absolute error was 0.33 eV (29% of the mean size) in rev-vdW-DF2, 0.49 (43%) in r²SCAN+rVV10, 0.33 (29%) in optB88-vdW and 0.29 (25%) in RPBE. In rev-vdW-DF2, all of them were too strong. RPBE's error is mostly that of NH₃ and two alkanes, which it binds too weakly or not at all. In rev-vdW-DF2, 7 differences between them of over 0.2 eV (0.61 on average) were 25% off, and 100% had the right sign. So rev-vdW-DF2 missed our pass mark (0.2 eV and 25%, with differences under 50% off and 85% right in sign). Trends between faces are barely tested. No measured case had a halogen, a precursor or a large ligand, or was on Mo or a compound.", "A random 75 early fragments were searched again, about three times as hard and from another seed. In rev-vdW-DF2 that found a state over 0.1 eV lower (3% of a mean formation energy) in 6 of them, by at most 0.8 eV. The larger ones among them had had about 50 to 65 starts on PET-MAD, where later ones have 112."], "first_starts_that_became_something_else_on_PET-MAD": {"CCHCHCHCCO* + H*": 5, "cyclo[C(CHO)CCHCHCH]*": 4, "CHCHCHCCHO* + C*": 1, "cyclo[CCH(O)CCHCHCH]*": 1, "others": 2}, "formation_energy_eV": {"reaction": "6 CH4(g) + H2O(g) → CCHCHCHCCHO* + 11 H2(g)", "rev-vdW-DF2": 5.57, "r²SCAN+rVV10": 6.16, "optB88-vdW": 5.73, "RPBE": 8.05, "range": "2.48 eV, 39% of their mean size (0.59 eV without RPBE)", "signs": "agree"}, "in_rev-vdW-DF2": {"bonded": "C to 3 Ir; C to 1 Ir (×3); C to 2 Ir; O to 1 Ir", "bonds_to_the_slab_Å": {"C1–Ir(s)": [2.04, 2.05, 2.06], "C2–Ir(s)": [2.21], "C4–Ir(s)": [2.13], "C6–Ir(s)": [2.19], "C8–Ir(s)": [2.03, 2.31], "O11–Ir(s)": [2.12]}, "own_bonds_Å": {"C1–C2": 1.48, "C2–C4": 1.51, "C4–C6": 1.44, "C6–C8": 1.47, "C8–C9": 1.43, "C9–O11": 1.28}, "bader_charge_e": -0.84, "bader_charges_e": {"C1": -0.35, "C2": -0.06, "C4": -0.08, "C6": -0.08, "C8": -0.23, "C9": 0.76, "O11": -1.03}, "work_function_eV": {"clean": 5.53, "with_it": 4.77}, "d_band_centre_of_the_bonded_atoms_when_clean_eV": -2.15, "largest_move_of_a_slab_atom_Å": 0.16, "wavenumbers_cm-1": "93 177 243 254 298 327 377 407 441 472 498 510 578 612 698 808 835 872 905 924 1037 1074 1108 1168 1210 1283 1301 1358 1397 2934 2945 3029 3046", "poses_and_their_eV_above_it_on_the_structures_mesh": [["C to 3 Ir; C to 1 Ir (×3); C to 2 Ir; O to 1 Ir", 0.0], ["C to 3 Ir; C to 1 Ir (×4); C to 2 Ir; O to 1 Ir", 0.04], ["C to 3 Ir; C to 1 Ir (×4); O to 1 Ir", 0.24], ["C to 3 Ir; C to 1 Ir (×3); O to 1 Ir", 0.29], ["C to 2 Ir (×2); C to 1 Ir; O to 1 Ir", 0.42]], "structure_Å": "C1 0.00 0.00 0.16; C2 -0.33 -0.94 1.26; H3 0.50 -1.12 1.96; C4 -1.71 -0.81 1.86; H5 -1.96 0.08 2.45; C6 -2.50 -2.00 2.01; H7 -3.35 -2.03 2.70; C8 -2.00 -3.24 1.38; C9 -2.14 -4.57 1.89; H10 -2.72 -4.75 2.81; O11 -1.58 -5.60 1.38; Ir(s) -1.32 0.69 -1.23; Ir(s) 0.86 -1.03 -1.40; Ir(s) 1.16 1.53 -0.56; Ir(s) -0.53 -2.78 0.05; Ir(s) -2.87 -1.02 0.09; Ir(s) -3.07 -3.62 -0.63; Ir(s) -0.95 -5.38 -0.63"}, "run_times": ["a search for a fragment's poses with the learned potential PET-MAD (83 atoms): 760 s on 16 vCPUs (AMD EPYC).", "relaxations with a learned potential, and not DFT (83 atoms): 36 s on one shared H100.", "rev-vdW-DF2 relaxation of a slab, 6 runs (72 to 83 atoms): 37 to 280 s each on 16 vCPUs (AMD EPYC, Intel Xeon).", "rev-vdW-DF2 single point on a slab, with a search for lower electronic states, 4 runs (72 to 83 atoms): 23 to 428 s each on 16 vCPUs (AMD EPYC).", "r²SCAN+rVV10 single point on a slab, with a search for lower electronic states, 2 runs (72 to 83 atoms): 120 to 329 s each on 16 vCPUs (AMD EPYC).", "optB88-vdW single point on a slab, with a search for lower electronic states, 2 runs (72 to 83 atoms): 48 to 74 s each on 16 vCPUs (AMD EPYC).", "RPBE single point on a slab, with a search for lower electronic states, 2 runs (72 to 83 atoms): 37 to 123 s each on 16 vCPUs (AMD EPYC, Intel Xeon).", "rev-vdW-DF2 force constants of an adsorbate by finite differences in the DFT code, 2 runs (83 atoms): 2,014 to 2,094 s each on 16 vCPUs (Intel Xeon)."]}